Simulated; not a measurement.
{"formula": "Mg5Au4Al", "space_group": "P4/mmm", "property": "electric field gradients and quadrupole couplings", "method": {"name": "r²SCAN", "program": "dft", "known_error": "These runs use's own PAW data, which differ from the ground state's."}, "notes": ["The gradients are for atoms at rest. Vzz is the tensor's principal value of largest size. A coupling is the size of eQVzz/h, for the isotope's tabulated quadrupole moment Q (Stone, IAEA, INDC(NDS)-0833, 2021). A site's number counts its element's sites in the structure's order.", "Spin–orbit coupling is left out, which can move the gradients at and beside Au. In our tests it moved some heavy elements' by next to nothing, and Bi's in Bi₂Se₃ by over half."], "caution": "Some of these results are doubtful; see the notes after them.", "values": {"sites": {"Mg1": {"Vzz_1e21_V_per_m2": -0.13, "asymmetry": 0.0, "isotope": "25Mg", "quadrupole_coupling_size_MHz": 0.642, "highest_NQR_line_MHz": 0.193}, "Mg2": {"Vzz_1e21_V_per_m2": -0.06, "asymmetry": 0.0, "isotope": "25Mg", "quadrupole_coupling_size_MHz": 0.287, "highest_NQR_line_MHz": 0.086}, "Mg3": {"Vzz_1e21_V_per_m2": 0.02}, "Au1": {"Vzz_1e21_V_per_m2": -3.91, "asymmetry": 0.0, "Vzz_axis": "along c", "isotope": "197Au", "quadrupole_coupling_size_MHz": 51.7, "highest_NQR_line_MHz": 25.9}, "Au2": {"Vzz_1e21_V_per_m2": -3.74, "asymmetry": 0.0, "Vzz_axis": "along c", "isotope": "197Au", "quadrupole_coupling_size_MHz": 49.4, "highest_NQR_line_MHz": 24.7}, "Al": {"Vzz_1e21_V_per_m2": null}}}, "structure": {"cell": {"a": 3.345, "c": 15.864}, "sites": [["Mg", "1a", 0, 0, 0], ["Mg", "2g", 0, 0, 0.1987], ["Mg", "2g", 0, 0, 0.3931], ["Au", "2h", 0.5, 0.5, 0.1002], ["Au", "2h", 0.5, 0.5, 0.3018], ["Al", "1d", 0.5, 0.5, 0.5]], "relaxed_in": "r²SCAN", "starting_structure": "a calculated one from the Alexandria database"}, "ground_state": {"method": "r²SCAN", "program": "dft", "energy_above_hull_meV_per_atom": 78, "magnetic_order": "none"}, "notes_on_the_results": {"notes": ["In 10²¹ V/m², Vzz comes out as −0.03 (asymmetry 0.00) at Al. That isn't given as a value, since it changes much with the k-points.", "At Au1, a coarser mesh of k-points changes the gradient by 9%.", "At Au2, a coarser mesh of k-points changes the gradient by 10%.", "By Löwdin's projections in the DFT code, Au1's d orbitals hold 9.83 electrons, and dxy + dx²−y² − (dxz + dyz)/2 − dz² is 0.00, with z along the axis of Vzz; Au2's d orbitals hold 9.81 electrons, and dxy + dx²−y² − (dxz + dyz)/2 − dz² is +0.02, with z along the axis of Vzz. These counts move charge from anions to cations, so they compare only between sites with like neighbours, and to about 0.03 electron. A positive imbalance makes Vzz more positive, but uneven p orbitals, which aren't counted, often outweigh it.", "The gradient at Au1 and Au2 is less sure than the known error says. Those of linear gold(I) were 11 to 38% too small, and those of square-planar gold(III) up to 1.9 mm/s off, most of all where the measured one is near zero.", "At Mg1, Mg2 and Mg3, a coarser mesh of k-points may change the gradient by up to a quarter, or by 0.04 × 10²¹ V/m² where it is small.", "At Mg3 the asymmetry comes out as 0.00, and 25Mg's coupling and highest NQR line as 0.109 and 0.033 MHz. Only Vzz is given as a value, and it shows only that the gradient is near zero, since in a metal so small a one may be mostly the k-mesh's noise."]}, "run_times": {"this_property": ["r²SCAN single point with electric field gradients (10 atoms, 2,312 k-points): 64 s on 4 vCPUs (Intel Xeon).", "r²SCAN single point with electric field gradients on a coarser k-mesh as a check (10 atoms, 1,024 k-points): 65 s on 4 vCPUs (Intel Xeon).", "r²SCAN single point (10 atoms, 484 k-points): 39 s on 4 vCPUs (Intel Xeon).", "Together these used 11 vCPU-minutes."]}}